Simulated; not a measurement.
{"formula": "MnBi", "space_group": "P6_3/mmc", "property": "phonon-limited electrical resistivity", "method": {"name": "Harmonic phonons and their coupling to each spin's electrons by linear response in PBEsol, without spin–orbit coupling, and then the Boltzmann equation with the spins held in the ground state's order, whose result our own script scales to the converged plasma energies", "program": "dft", "known_error": "It leaves out magnons and disorder of the spins, and in our tests it gave 0.24 to 0.79 times the measured resistivities of seven magnets that are ordered at 300 K, and Fe's current a polarisation of 21%, against 77% measured in a film (arXiv:2412.20531)."}, "notes": ["The mesh of phonons stands for a supercell 11 Å wide.", "The resistivity that is given without an axis is the inverse of the conductivity's mean over directions, any mean free path is a mean too, and each plasma energy a root mean square.", "Magnons and disorder of the spins are left out. They add to the resistivity and mix the two spins' currents, the more so the nearer the ordering temperature is, which isn't calculated here. Spin–orbit coupling, which mixes the spins, is left out too, and may matter with Bi.", "A magnet's phonons are interpolated plainly, with no correction from the mesh for the Fermi surface, which can put λ a fifth or more off.", "These numbers are for spins that are held in order, which can itself make directions differ. If the real crystal orders only below 300 K, or not at all, then at 300 K its current isn't polarised, and any disordered moments may scatter more than the phonons do.", "It's in PBEsol since we don't run r²SCAN's linear response on magnets.", "The remaining notes are on the crystal's structure and ground state.", "r²SCAN can give a metal moments that are too large, or that the real one lacks, and can choose the wrong order.", "r²SCAN's large moments on Mn made several metals' volumes over 5% too large in our tests."], "caution": "Some of these results are doubtful; see the notes after them.", "structure": {"cell": {"a": 4.305, "c": 6.062}, "sites": [["Mn", "2a", 0, 0, 0], ["Bi", "2c", "1/3", "2/3", 0.25]], "relaxed_in": "r²SCAN", "starting_structure": "a measured one from the Crystallography Open Database"}, "values": {"resistivity_300K_microohm_cm": 15, "resistivity_by_axis_300K_microohm_cm": {"a": 16, "c": 13}, "current_weighted_mean_free_path_300K_nm": 10, "currents_spin_polarisation_towards_the_majority_percent": 58, "largest_size_of_that_polarisation_along_any_direction_percent": 79, "carriers_by_spin": {"majority": {"plasma_energy_eV": 4.8, "states_at_fermi_level_per_eV_per_atom": 0.24, "electron_phonon_coupling_lambda": 0.36, "transport_electron_phonon_coupling": 0.38}, "minority": {"plasma_energy_eV": 1.9, "states_at_fermi_level_per_eV_per_atom": 0.23, "electron_phonon_coupling_lambda": 0.19, "transport_electron_phonon_coupling": 0.22}}}, "measured": ["Measured: resistivity 55 μΩ cm (low-temperature phase, NiAs type, single crystal, 298 K)."], "ground_state": {"method": "r²SCAN", "program": "dft", "energy_above_hull_meV_per_atom": 0, "magnetic_order": "ferromagnetic"}, "notes_on_the_results": {"notes": ["The values aren't for the structure given, but for the one to which it relaxes again in PBEsol, where its volume is 10.6% smaller and its cell's proportions change by 6%. The moments within its atoms' spheres are 18% below the ground state's, and its net moment is 3.39 μB per formula unit, against the ground state's 3.95.", "The current is shared between the spins by Ziman's formula, as if only phonons scattered, and no collision flipped a spin. Its polarisation is then +58% in the mean over directions, and runs from +24% to +79% with the direction.", "Any mean free path isn't scaled to the converged plasma energies, and its convergence wasn't checked. With an eighth of the points on the mesh for the Fermi surface, the resistivity differs by up to 2%. For any spin that carries much of the current, the full mesh's density of states is within 3% of the converged one. The phonons' own mesh wasn't refined. At q = (0.5, 0, 0) and q = (0.5, 0, 0.5) in the reciprocal axes of the cell that is given, where a distortion would double the primitive cell, the phonons are merely interpolated, so an instability there could be missed.", "In PBEsol the crystal relaxed again to a c axis 7% shorter than the ground state's. So a difference from a value for the structure given may be partly the structure's."]}, "run_times": {"this_property": ["PBEsol single point (4 atoms, 108 k-points, spin-polarised): 8 s on 4 vCPUs (AMD EPYC 7R43).", "PBEsol relaxation (4 atoms, 486 k-points, spin-polarised, 6 steps): 3 s on one H100 GPU.", "PBEsol relaxation, 2 runs (4 atoms, spin-polarised): 5 s (567 k-points, 4 steps) and 27 s (3,072 k-points, 5 steps) on 4 vCPUs (AMD EPYC 9R45).", "PBEsol DFPT electron–phonon coupling with its ground state and Boltzmann resistivity (4 atoms, 486 k-points, 18-point q-mesh, 9,216-point fine k- and q-mesh, spin-polarised): 9.5 min on 16 vCPUs (AMD EPYC).", "Together these used 2.6 vCPU-hours and 3 s of an H100."]}}